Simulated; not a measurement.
{"formula": "ZnS", "space_group": "P6_3mc", "property": "Bader charges", "method": {"name": "r²SCAN, with Bader's analysis of the density", "program": "our DFT code", "known_error": "In our tests on over 100 crystals, our DFT code's and VASP's mean charges of an element differed by 0.01 e in the median, and by about 0.3 e at most, in perchlorates, where our DFT code's match a calculation with all the electrons."}, "notes": ["A Bader charge is not an oxidation state: in a salt it's usually smaller, and in an alloy it also counts how the atoms share the space.", "Our own script averages the atoms' charges, and gives any maximum of the density on a bond between two like atoms of a non-metal or metalloid to those atoms.", "The remaining notes are on the crystal's structure and ground state.", "The gap in r²SCAN is typically 20 to 30% too narrow, by our tests."], "structure": {"cell": {"a": 3.809, "c": 12.466}, "sites": [["Zn", "2a", 0, 0, 0], ["Zn", "2b", "1/3", "2/3", 0.25], ["S", "2a", 0, 0, 0.1871], ["S", "2b", "1/3", "2/3", 0.4375]], "relaxed_in": "r²SCAN", "starting_structure": "a measured one from the Crystallography Open Database"}, "values": {"mean_charges_e": {"Zn": 0.97, "S": -0.97}, "mean_basin_volumes_Å3": {"Zn": 13.1, "S": 26.1}}, "ground_state": {"method": "r²SCAN", "program": "our DFT code", "energy_above_hull_meV_per_atom": 0, "magnetic_order": "none"}, "run_times": {"this_property": ["Our DFT code, r²SCAN single point with Bader charges (8 atoms, 300 k-points): 6 s on 4 vCPUs (AMD EPYC)."]}}